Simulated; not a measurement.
{"material": "amorphous SiO₂/largely crystalline HfO₂ with an oxide layer of 50% Eu and 50% Zr", "family": "dipole layers between amorphous silica and largely crystalline hafnia", "design": {"dopant": "Zr", "codopant": "Eu", "share": 50}, "added_cations_1e14_per_cm2": {"Eu": 3.63, "Zr": 3.63}, "method": "Learned potentials made this structure. NEP89 quenched the two films, and PET-MAD relaxed them, and then, with every mass set to 25 u, melted the middle of the stack at 5000 K, held it at 3200 K for 4.5 ps, cooled it to 1400 K in 9 ps and then to 100 K, and relaxed it. r²SCAN in VASP at 420 eV (PAW, Γ point, dipole correction) then relaxed it for up to 12 steps, towards 0.12 eV/Å. Atoms tagged 0 stayed where the potentials put them, and those tagged 2 moved as one body. A threshold shift is the vacuum step of a blank, which is the same stack with a layer of HfO₂, less this stack's. The learned potential is poor for open 4f shells, so it melted Y in place of Eu, and only the DFT relaxation tells the two apart. There Eu is trivalent, with its 4f electrons held in the core, so their levels are left out of the gap. Our DFT code has no PAW file of Eu, Gd or Yb with 4f in the core, so VASP calculated these cells. The undoped ones are our DFT code's.", "check_against_measurements": "This method missed its check: for six elements, differences between mean shifts were 0.32 V off, where 0.25 was allowed and predicting no change gives 0.44. That supports a large change's direction, and not its size. The other quantities are unchecked. No measured shift was compared for Eu. No measured shift was compared for Zr.", "limits": "There is no silicon channel, gate metal or fixed charge, and the layer was put at the interface by hand. The potentials have no explicit long-range electrostatics. PET-MAD's energies favour large dipoles more than r²SCAN's do, so it probably exaggerates differences between layers. The slab's free faces can set its gap. The melt's height is fixed by an assumed volume for each oxide, which the added thickness mostly repeats.", "note": "This is one small glass. Its step scatters from glass to glass by 0.6 to 1.2 V, depending on the layer, so only the mean of many is a prediction. A state's shares are of its weight inside VASP's PAW spheres, and another division would give other shares.", "zero_of_the_shifts": "The blank only adds HfO₂ to HfO₂, which should shift nothing, yet its vacuum step lies 0.26 ± 0.05 V from that of the stack with no layer, for an unknown cause. So the zero of these shifts is unsure by about that much, and those from the blank were mostly more negative than the measured ones.", "threshold_shift_of_all_cells_V": {"mean": -0.274, "standard_error": 0.07, "cells": 127, "mean_from_the_stack_with_no_layer": -0.013}, "r2SCAN": {"vacuum_step_hafnia_less_silica_eV": -1.409, "slab_gap_eV": 3.834, "highest_filled_state_shares": {"Si": 0.01, "O": 0.97, "Hf": 0.01, "Zr": 0.01, "Eu": 0.0}, "lowest_empty_state_shares": {"Si": 0.0, "O": 0.14, "Hf": 0.85, "Zr": 0.0, "Eu": 0.0}, "threshold_shift_V": -0.119, "largest_force_left_eV_per_angstrom": 0.232, "dopants": {"Eu": {"effective_coordination_number": 5.55, "oxygen_bond_angstrom": 2.305, "share_of_its_oxygens_on_Si": 0.24, "share_of_its_oxygens_on_Hf": 0.57}, "Zr": {"effective_coordination_number": 4.7, "oxygen_bond_angstrom": 2.04, "share_of_its_oxygens_on_Si": 0.12, "share_of_its_oxygens_on_Hf": 0.59}}, "Si_O_Si_bridges": 44, "oxygens_on_one_Si": 8, "O_O_bonds": 0}, "structure_from_the_learned_potentials": {"cell_angstrom": [10.5, 10.5, 29.0], "elements": "Si O O O O O O O O O Si O Si O O Si Si Si O O O O Si O O O O O Si O O Si O O O Si Si O O O O O O O O Si O Si O O Si Si Si O Si Si Si Si O O Si O O Si O O O Si O O Si O O O Hf Hf Hf O O Hf Hf O O O O Hf O O O Hf O O Hf O O O Hf O O Hf Hf Hf O Hf O O O O Hf O Hf O O O Hf Hf O O O O Hf O Hf O Hf O O O O Hf O O O O O O O Hf O O O O Hf Hf O Zr Eu O O O O Eu Zr Eu O O Zr O Eu O Zr O O O O O", "tags": "1011111110001011000010010010010011111100010010001011111110001100110001112112111111112222111212121212212112212222211121222121221212221121112112221111111111111111111111", "positions_angstrom": [[7.625, 4.056, 13.006], [1.604, 3.578, 8.481], [8.761, 1.534, 9.784], [2.615, 4.316, 11.022], [7.512, 5.382, 12.058], [8.117, 9.563, 9.537], [7.468, 0.244, 11.74], [4.903, 5.324, 10.753], [5.595, 9.363, 10.388], [5.848, 6.997, 8.844], [1.526, 3.075, 6.948], [8.261, 9.441, 5.217], [8.508, 1.446, 11.41], [1.726, 1.472, 6.883], [4.531, 5.985, 16.223], [1.713, 6.98, 10.263], [8.939, 3.014, 5.863], [4.393, 4.19, 6.89], [9.164, 0.213, 7.34], [5.529, 4.785, 5.832], [4.197, 0.237, 12.725], [5.599, 0.946, 6.046], [9.341, 0.075, 5.722], [1.988, 7.261, 11.836], [7.541, 5.536, 7.401], [2.897, 3.779, 6.284], [4.431, 2.89, 12.031], [0.413, 10.182, 5.46], [8.28, 0.438, 8.66], [6.285, 3.644, 13.771], [4.138, 5.215, 8.123], [7.196, 8.347, 5.849], [0.856, 5.664, 9.849], [9.726, 6.656, 11.984], [0.75, 0.448, 9.777], [0.735, 1.503, 11.027], [1.474, 9.585, 9.3], [8.674, 4.237, 14.255], [1.435, 9.415, 7.7], [3.192, 10.084, 5.812], [8.231, 4.339, 5.16], [10.011, 1.07, 12.038], [5.116, 2.912, 7.586], [6.744, 0.899, 8.375], [8.274, 6.581, 9.678], [7.1, 5.345, 5.842], [7.702, 2.66, 6.887], [7.386, 6.855, 8.345], [2.938, 9.579, 10.048], [7.171, 6.848, 5.161], [1.398, 4.15, 9.979], [4.563, 6.131, 9.377], [3.857, 1.436, 11.731], [8.069, 2.845, 12.02], [4.424, 10.168, 9.64], [8.268, 6.638, 11.329], [7.154, 9.405, 10.856], [1.708, 10.411, 6.444], [7.702, 8.119, 7.378], [9.097, 1.572, 5.071], [8.354, 4.53, 15.844], [6.875, 5.17, 16.045], [4.488, 10.1, 8.041], [6.295, 1.896, 7.184], [0.781, 8.23, 9.801], [0.428, 3.034, 10.64], [5.653, 8.899, 5.867], [4.717, 10.113, 6.432], [10.487, 3.394, 6.374], [4.345, 1.179, 10.187], [4.022, 4.458, 11.86], [3.198, 6.993, 9.584], [4.713, 6.011, 23.928], [3.706, 9.624, 19.857], [5.496, 5.974, 17.974], [6.152, 9.514, 22.402], [2.516, 0.836, 19.812], [0.637, 2.335, 16.239], [5.632, 2.549, 16.405], [7.754, 0.71, 19.778], [4.963, 4.296, 15.083], [2.309, 7.868, 14.335], [8.282, 0.637, 15.021], [6.406, 6.084, 20.224], [2.272, 6.013, 23.877], [0.902, 2.513, 22.396], [9.964, 9.513, 23.928], [5.037, 0.764, 22.111], [4.014, 7.385, 18.59], [7.403, 1.491, 16.503], [8.956, 0.715, 17.951], [10.286, 7.763, 22.114], [5.082, 9.421, 18.377], [5.038, 7.762, 22.115], [6.513, 4.228, 18.39], [10.288, 4.264, 22.112], [10.333, 9.524, 18.387], [2.272, 2.513, 23.87], [0.953, 5.062, 13.972], [8.818, 4.261, 23.505], [6.155, 2.513, 22.407], [7.77, 4.314, 19.905], [9.964, 6.012, 23.928], [7.799, 7.77, 19.728], [1.16, 9.544, 20.257], [5.038, 4.262, 22.114], [2.313, 0.76, 21.915], [1.083, 2.435, 20.222], [0.903, 6.014, 22.402], [2.272, 9.516, 23.875], [3.565, 4.26, 23.503], [7.523, 2.515, 23.884], [7.566, 4.258, 21.921], [6.368, 2.415, 20.266], [2.324, 4.132, 19.785], [10.368, 2.329, 18.161], [7.565, 0.768, 21.921], [3.619, 2.555, 20.192], [7.564, 7.762, 21.92], [4.713, 9.512, 23.926], [3.566, 0.761, 23.5], [8.879, 2.628, 19.623], [6.152, 6.011, 22.404], [6.427, 9.506, 20.22], [3.567, 7.761, 23.504], [7.522, 9.516, 23.875], [9.172, 7.901, 18.217], [2.315, 4.264, 21.916], [1.545, 6.054, 20.148], [8.817, 7.762, 23.504], [9.966, 2.511, 23.925], [10.286, 0.762, 22.11], [1.395, 8.1, 18.167], [6.406, 0.634, 18.167], [4.713, 2.51, 23.929], [3.98, 4.522, 18.632], [4.065, 9.538, 16.688], [2.496, 7.939, 19.828], [7.523, 6.014, 23.877], [1.183, 0.75, 18.236], [8.959, 5.862, 19.714], [2.315, 7.762, 21.92], [0.902, 9.513, 22.4], [8.818, 0.762, 23.505], [3.78, 1.162, 18.176], [10.211, 10.414, 14.697], [2.714, 1.187, 16.194], [1.73, 5.899, 16.67], [6.463, 7.827, 18.135], [0.032, 8.929, 13.46], [4.057, 5.038, 13.359], [2.972, 7.606, 16.331], [5.059, 2.693, 18.665], [0.069, 6.215, 18.129], [9.677, 5.3, 16.353], [8.526, 3.11, 16.757], [0.684, 6.914, 13.331], [10.488, 9.547, 16.368], [2.426, 9.506, 12.942], [2.165, 1.341, 11.764], [1.279, 4.274, 15.704], [7.469, 8.042, 11.646], [8.949, 9.607, 20.003], [1.696, 0.381, 14.474], [3.146, 3.33, 15.579], [0.908, 4.063, 18.308]]}, "structure_after_r2SCAN": {"cell_angstrom": [10.5, 10.5, 29.0], "elements": "Si O O O O O O O O O Si O Si O O Si Si Si O O O O Si O O O O O Si O O Si O O O Si Si O O O O O O O O Si O Si O O Si Si Si O Si Si Si Si O O Si O O Si O O O Si O O Si O O O Hf Hf Hf O O Hf Hf O O O O Hf O O O Hf O O Hf O O O Hf O O Hf Hf Hf O Hf O O O O Hf O Hf O O O Hf Hf O O O O Hf O Hf O Hf O O O O Hf O O O O O O O Hf O O O O Hf Hf O Zr Eu O O O O Eu Zr Eu O O Zr O Eu O Zr O O O O O", "tags": "1011111110001011000010010010010011111100010010001011111110001100110001112112111111112222111212121212212112212222211121222121221212221121112112221111111111111111111111", "positions_angstrom": [[7.628, 4.05, 12.864], [1.604, 3.578, 8.481], [8.796, 1.535, 9.744], [2.587, 4.458, 10.982], [7.483, 5.393, 11.96], [8.111, 9.564, 9.531], [7.528, 0.233, 11.741], [4.863, 5.477, 10.741], [5.588, 9.426, 10.404], [5.848, 6.997, 8.844], [1.526, 3.075, 6.948], [8.261, 9.441, 5.217], [8.515, 1.456, 11.357], [1.726, 1.472, 6.883], [4.735, 6.279, 16.202], [1.692, 7.054, 10.199], [8.939, 3.014, 5.863], [4.393, 4.19, 6.89], [9.164, 0.213, 7.34], [5.529, 4.785, 5.832], [4.211, 0.414, 12.651], [5.599, 0.946, 6.046], [9.341, 0.075, 5.722], [1.976, 7.273, 11.772], [7.541, 5.536, 7.401], [2.897, 3.779, 6.284], [4.44, 3.06, 11.947], [0.413, 10.182, 5.46], [8.28, 0.438, 8.66], [6.315, 3.651, 13.684], [4.138, 5.215, 8.123], [7.196, 8.347, 5.849], [0.839, 5.757, 9.722], [9.709, 6.69, 11.976], [0.762, 0.562, 9.726], [0.739, 1.649, 10.956], [1.471, 9.677, 9.29], [8.824, 4.177, 13.977], [1.435, 9.415, 7.7], [3.192, 10.084, 5.812], [8.231, 4.339, 5.16], [10.041, 1.164, 11.996], [5.116, 2.912, 7.586], [6.744, 0.899, 8.375], [8.298, 6.613, 9.656], [7.1, 5.345, 5.842], [7.702, 2.66, 6.887], [7.386, 6.855, 8.345], [2.936, 9.697, 10.061], [7.171, 6.848, 5.161], [1.376, 4.25, 9.938], [4.522, 6.201, 9.333], [3.89, 1.605, 11.645], [7.986, 2.851, 11.847], [4.443, 10.248, 9.632], [8.261, 6.66, 11.302], [7.152, 9.414, 10.851], [1.708, 10.411, 6.444], [7.702, 8.119, 7.378], [9.097, 1.572, 5.071], [8.525, 4.76, 15.486], [7.053, 5.37, 15.532], [4.488, 10.1, 8.041], [6.295, 1.896, 7.184], [0.768, 8.351, 9.843], [0.364, 3.176, 10.615], [5.653, 8.899, 5.867], [4.717, 10.113, 6.432], [10.487, 3.394, 6.374], [4.406, 1.283, 10.118], [3.996, 4.618, 11.839], [3.161, 7.094, 9.473], [4.646, 6.445, 23.722], [3.614, 10.022, 19.744], [5.367, 6.457, 18.083], [6.085, 9.948, 22.196], [2.505, 1.251, 19.647], [0.683, 2.695, 16.088], [5.758, 2.917, 16.357], [7.734, 1.13, 19.6], [5.173, 4.559, 15.022], [2.305, 8.058, 14.168], [8.313, 0.961, 14.874], [6.323, 6.502, 20.066], [2.204, 6.447, 23.671], [0.834, 2.948, 22.19], [9.897, 9.947, 23.722], [4.97, 1.198, 21.904], [3.924, 7.825, 18.504], [7.511, 1.846, 16.357], [8.996, 1.134, 17.796], [10.219, 8.198, 21.908], [5.008, 9.95, 18.266], [4.971, 8.196, 21.909], [6.475, 4.721, 18.164], [10.22, 4.698, 21.906], [10.32, 9.942, 18.194], [2.204, 2.948, 23.664], [1.143, 5.14, 13.779], [8.75, 4.696, 23.299], [6.088, 2.947, 22.201], [7.719, 4.725, 19.69], [9.897, 6.447, 23.722], [7.764, 8.233, 19.524], [1.073, 9.966, 20.067], [4.97, 4.696, 21.908], [2.246, 1.195, 21.709], [1.017, 2.863, 20.039], [0.836, 6.448, 22.196], [2.204, 9.951, 23.669], [3.498, 4.695, 23.297], [7.455, 2.95, 23.678], [7.498, 4.693, 21.715], [6.301, 2.86, 20.042], [2.232, 4.565, 19.61], [10.372, 2.732, 17.972], [7.498, 1.202, 21.715], [3.524, 2.99, 19.938], [7.497, 8.197, 21.714], [4.645, 9.946, 23.72], [3.498, 1.195, 23.294], [8.819, 3.06, 19.42], [6.084, 6.446, 22.198], [6.36, 9.979, 20.064], [3.499, 8.196, 23.298], [7.455, 9.95, 23.669], [9.102, 8.379, 17.999], [2.248, 4.699, 21.71], [1.445, 6.478, 19.963], [8.75, 8.196, 23.298], [9.898, 2.946, 23.719], [10.219, 1.196, 21.904], [1.343, 8.51, 17.958], [6.491, 0.951, 17.963], [4.646, 2.944, 23.723], [3.925, 4.994, 18.58], [4.047, 9.918, 16.528], [2.377, 8.366, 19.646], [7.455, 6.448, 23.671], [1.219, 1.163, 18.073], [8.848, 6.303, 19.461], [2.248, 8.197, 21.714], [0.835, 9.947, 22.194], [8.751, 1.197, 23.299], [3.92, 1.418, 18.1], [10.183, 10.629, 14.417], [2.652, 1.357, 16.04], [1.784, 6.244, 16.472], [6.382, 8.298, 18.035], [-0.015, 9.035, 13.337], [4.125, 5.2, 13.334], [3.117, 7.892, 16.128], [5.019, 3.154, 18.442], [-0.007, 6.628, 17.799], [9.786, 5.69, 15.874], [8.657, 3.489, 16.609], [0.687, 6.998, 13.294], [10.553, 10.017, 16.205], [2.411, 9.632, 12.698], [2.206, 1.552, 11.608], [1.489, 4.527, 15.57], [7.437, 8.043, 11.628], [8.889, 10.026, 19.817], [1.64, 0.627, 14.201], [3.312, 3.573, 15.621], [0.891, 4.464, 18.081]]}, "run_times": ["melt and quench of 2 cells with the learned potential PET-MAD, 64 runs (166 atoms): 3,130 to 5,239 s each on 4 vCPUs (AMD EPYC, Intel Xeon).", "r²SCAN relaxation in VASP, 128 runs (166 atoms): 823 to 12,157 s each on 16 vCPUs (AMD EPYC, Intel Xeon).", "HSE06 single point in VASP, 4 runs (166 atoms): 1,653 to 2,322 s each on 16 vCPUs (AMD EPYC, Intel Xeon)."]}